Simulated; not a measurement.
{"material": "amorphous SiO₂/largely crystalline HfO₂ with an oxide layer of 50% Dy and 50% Po", "family": "dipole layers between amorphous silica and largely crystalline hafnia", "design": {"dopant": "Dy", "codopant": "Po", "share": 50}, "added_cations_1e14_per_cm2": {"Dy": 3.63, "Po": 3.63}, "method": "Learned potentials made this structure. NEP89 quenched the two films, and PET-MAD relaxed them, and then, with every mass set to 25 u, melted the middle of the stack at 5000 K, held it at 3200 K for 4.5 ps, cooled it to 1400 K in 9 ps and then to 100 K, and relaxed it. r²SCAN in our DFT code at 500 eV (PAW, Γ point, dipole correction) then relaxed it for up to 12 steps, towards 0.12 eV/Å. Atoms tagged 0 stayed where the potentials put them, and those tagged 2 moved as one body. The undoped stacks' and crystalline oxides' values were calculated beforehand in our DFT code, with the same PAW files. A threshold shift is the vacuum step of a blank, which is the same stack with a layer of HfO₂, less this stack's. The learned potential is poor for open 4f shells, so it melted Y in place of Dy, and only the DFT relaxation tells the two apart. There Dy is trivalent, with its 4f electrons held in the core, so their levels are left out of the gap.", "check_against_measurements": "This method missed its check: for six elements, differences between mean shifts were 0.32 V off, where 0.25 was allowed and predicting no change gives 0.44. That supports a large change's direction, and not its size. The other quantities are unchecked. Measured with Dy alone, in other stacks: about −0.25 V from a 1 nm cap, of which an unknown share reached the interface (Van Elshocht et al., Journal of Vacuum Science and Technology B 27, 209, 2009). No measured shift was compared for Po.", "limits": "There is no silicon channel, gate metal or fixed charge, and the layer was put at the interface by hand. The potentials have no explicit long-range electrostatics. PET-MAD's energies favour large dipoles more than r²SCAN's do, so it probably exaggerates differences between layers. The slab's free faces can set its gap. The melt's height is fixed by an assumed volume for each oxide, which the added thickness mostly repeats.", "note": "This is one small glass. Its step scatters from glass to glass by 0.6 to 1.2 V, depending on the layer, so only the mean of many is a prediction. A state's shares are as our DFT code divides it among the atoms, and another division would give other shares.", "caution": "Some of these results are doubtful; see the notes after them.", "zero_of_the_shifts": "The blank only adds HfO₂ to HfO₂, which should shift nothing, yet its vacuum step lies 0.26 ± 0.05 V from that of the stack with no layer, for an unknown cause. So the zero of these shifts is unsure by about that much, and those from the blank were mostly more negative than the measured ones.", "threshold_shift_of_all_cells_V": {"mean": -0.681, "standard_error": 0.073, "cells": 126, "mean_from_the_stack_with_no_layer": -0.402}, "r2SCAN": {"vacuum_step_hafnia_less_silica_eV": -0.386, "slab_gap_eV": 2.299, "highest_filled_state_shares": {"O": 0.95, "Si": 0.0, "Hf": 0.05, "Po": 0.0, "Dy": 0.0}, "lowest_empty_state_shares": {"O": 0.44, "Si": 0.02, "Hf": 0.0, "Po": 0.51, "Dy": 0.02}, "threshold_shift_V": -1.029, "largest_force_left_eV_per_angstrom": 0.775, "dopants": {"Dy": {"effective_coordination_number": 5.19, "oxygen_bond_angstrom": 2.278, "share_of_its_oxygens_on_Si": 0.35, "share_of_its_oxygens_on_Hf": 0.47}, "Po": {"effective_coordination_number": 3.55, "oxygen_bond_angstrom": 2.082, "share_of_its_oxygens_on_Si": 0.47, "share_of_its_oxygens_on_Hf": 0.33}}, "Si_O_Si_bridges": 43, "oxygens_on_one_Si": 10, "O_O_bonds": 0}, "structure_from_the_learned_potentials": {"cell_angstrom": [10.5, 10.5, 29.0], "elements": "O O O O O Si Si O Si Si Si O Si Si O O O Si O Si Si O O Si Si Si O O O O O Si O O O O O O O O Si O O O Si O O O O O O O O Si O O O Si Si O Si Si Si O Si O Si O O O O O Hf O O O Hf O Hf O O O O O O O Hf O O O Hf Hf O O O O Hf O O O O O O Hf Hf O Hf O Hf O O Hf O O Hf Hf O O Hf O Hf O Hf O Hf O Hf O O Hf O Hf O O Hf O O O O O O O Hf Hf O O Po Dy O O O O Po Dy O Dy Po O O O O Dy O O Po O", "tags": "1010110000001111001011010011000100110011101000010101110010110100101101102112222212121122122122212121111111122221112221122112111222121212212112111111111111111111111111", "positions_angstrom": [[9.486, 7.433, 10.109], [6.463, 9.793, 5.072], [8.404, 6.17, 12.128], [7.145, 3.904, 5.452], [3.071, 6.321, 14.794], [9.334, 0.802, 8.83], [5.062, 9.721, 5.91], [4.737, 3.018, 5.996], [2.286, 0.317, 5.989], [1.471, 7.931, 7.258], [6.609, 5.971, 8.345], [3.157, 4.156, 7.726], [3.159, 4.936, 13.897], [8.767, 6.935, 13.513], [1.207, 8.155, 8.853], [1.799, 4.129, 14.079], [5.326, 6.929, 7.97], [5.747, 4.28, 6.187], [3.509, 5.374, 12.361], [3.699, 2.698, 7.185], [0.137, 8.585, 9.984], [4.756, 4.234, 10.298], [3.79, 0.089, 5.353], [3.95, 5.616, 10.836], [8.681, 3.822, 6.02], [6.807, 9.943, 8.339], [9.884, 9.994, 9.608], [4.401, 9.603, 11.481], [4.597, 8.189, 5.8], [6.177, 4.528, 7.738], [0.676, 4.201, 8.364], [4.146, 2.725, 9.896], [8.748, 3.639, 7.64], [8.982, 10.395, 5.132], [7.505, 6.841, 14.567], [7.082, 6.084, 9.884], [1.889, 9.407, 6.701], [8.011, 6.479, 7.624], [9.744, 2.199, 9.557], [7.688, 0.717, 8.857], [2.159, 4.313, 8.997], [4.516, 2.015, 8.404], [10.178, 0.41, 12.625], [9.978, 0.842, 7.348], [9.97, 1.032, 5.733], [5.452, 10.163, 7.449], [8.366, 7.775, 5.309], [2.52, 2.987, 9.895], [2.732, 6.909, 7.006], [0.88, 8.85, 11.398], [0.962, 0.732, 5.125], [10.127, 6.334, 14.11], [4.513, 1.686, 11.072], [1.044, 10.006, 12.56], [9.45, 2.54, 5.373], [2.49, 1.681, 6.863], [6.65, 8.515, 12.172], [7.912, 9.303, 5.65], [5.531, 8.512, 10.999], [6.301, 9.081, 9.638], [9.066, 6.73, 6.364], [8.587, 6.141, 10.535], [4.341, 6.862, 6.66], [4.889, 5.607, 5.756], [3.922, 0.538, 12.083], [9.337, 5.275, 5.682], [9.726, 3.704, 8.927], [4.53, 0.923, 13.568], [0.046, 7.358, 6.694], [2.606, 5.622, 9.864], [9.288, 4.751, 10.071], [7.828, 9.237, 7.284], [9.665, 9.347, 22.388], [1.663, 5.849, 19.994], [5.525, 6.118, 16.348], [0.278, 0.598, 22.109], [6.996, 7.597, 23.48], [5.845, 2.347, 23.919], [4.406, 2.345, 22.399], [3.037, 9.339, 23.861], [9.407, 9.379, 20.236], [0.593, 5.848, 23.925], [4.192, 4.069, 18.337], [5.846, 5.851, 23.919], [1.449, 0.485, 18.088], [7.987, 3.997, 15.132], [6.997, 4.098, 23.485], [3.036, 5.842, 23.873], [1.386, 7.592, 18.119], [0.278, 4.096, 22.112], [9.662, 2.348, 22.391], [2.749, 7.596, 19.772], [3.0, 0.596, 21.914], [5.525, 4.095, 22.103], [3.036, 2.338, 23.878], [4.215, 0.59, 18.294], [9.664, 5.848, 22.388], [4.159, 9.344, 20.238], [0.593, 2.345, 23.928], [6.647, 7.531, 18.336], [9.4, 2.32, 20.169], [6.775, 0.486, 18.049], [10.446, 9.372, 16.397], [5.367, 2.343, 18.379], [0.219, 5.813, 18.522], [4.453, 4.022, 14.367], [0.161, 9.264, 18.55], [5.527, 7.594, 22.093], [4.408, 5.844, 22.398], [3.003, 7.583, 21.913], [8.284, 2.351, 23.857], [8.006, 7.564, 19.821], [1.372, 9.416, 14.023], [4.137, 5.834, 20.273], [1.745, 7.593, 23.498], [1.743, 4.092, 23.504], [8.253, 4.097, 21.9], [1.632, 9.326, 20.005], [5.364, 5.87, 18.636], [8.253, 0.602, 21.9], [6.994, 0.598, 23.482], [9.402, 5.806, 20.214], [2.801, 0.564, 19.768], [8.284, 9.348, 23.849], [2.76, 4.039, 19.784], [1.38, 4.058, 18.262], [8.031, 0.611, 19.763], [3.0, 4.085, 21.92], [0.594, 9.345, 23.926], [4.41, 9.344, 22.391], [7.657, 0.431, 14.388], [1.745, 0.593, 23.5], [1.63, 2.254, 19.927], [0.281, 7.598, 22.104], [8.04, 4.094, 19.727], [5.845, 9.347, 23.912], [8.285, 5.851, 23.852], [4.16, 7.588, 18.336], [8.255, 7.595, 21.897], [6.879, 9.378, 20.006], [6.859, 5.768, 20.064], [5.523, 0.597, 22.097], [0.217, 2.361, 18.388], [5.446, 9.304, 18.535], [2.304, 0.5, 12.155], [5.949, 9.138, 16.41], [8.163, 10.155, 12.565], [10.469, 4.114, 15.156], [4.162, 2.317, 20.211], [4.743, 7.062, 10.79], [9.319, 0.512, 18.176], [6.691, 4.276, 17.989], [7.605, 5.602, 16.292], [1.141, 7.507, 15.488], [9.371, 4.064, 18.2], [8.024, 10.137, 16.411], [5.78, 2.489, 14.379], [5.437, 2.094, 16.25], [3.116, 8.781, 15.947], [9.073, 8.557, 13.38], [6.853, 2.376, 19.781], [1.519, 0.304, 15.869], [0.222, 5.753, 16.491], [0.377, 2.181, 16.27], [4.768, 7.863, 15.219], [9.351, 7.605, 18.321]]}, "structure_after_r2SCAN": {"cell_angstrom": [10.5, 10.5, 29.0], "elements": "O O O O O Si Si O Si Si Si O Si Si O O O Si O Si Si O O Si Si Si O O O O O Si O O O O O O O O Si O O O Si O O O O O O O O Si O O O Si Si O Si Si Si O Si O Si O O O O O Hf O O O Hf O Hf O O O O O O O Hf O O O Hf Hf O O O O Hf O O O O O O Hf Hf O Hf O Hf O O Hf O O Hf Hf O O Hf O Hf O Hf O Hf O Hf O O Hf O Hf O O Hf O O O O O O O Hf Hf O O Po Dy O O O O Po Dy O Dy Po O O O O Dy O O Po O", "tags": "1010110000001111001011010011000100110011101000010101110010110100101101102112222212121122122122212121111111122221112221122112111222121212212112111111111111111111111111", "positions_angstrom": [[9.403, 7.388, 10.041], [6.463, 9.793, 5.072], [8.395, 6.117, 12.119], [7.145, 3.904, 5.452], [3.392, 5.023, 14.898], [9.298, 0.8, 8.809], [5.062, 9.721, 5.91], [4.737, 3.018, 5.996], [2.286, 0.317, 5.989], [1.471, 7.931, 7.258], [6.609, 5.971, 8.345], [3.157, 4.156, 7.726], [3.325, 4.048, 13.579], [9.245, 6.606, 13.436], [1.18, 8.142, 8.842], [1.941, 3.279, 13.563], [5.326, 6.929, 7.97], [5.747, 4.28, 6.187], [3.547, 5.142, 12.353], [3.699, 2.698, 7.185], [0.04, 8.544, 9.905], [4.777, 4.134, 10.258], [3.79, 0.089, 5.353], [3.966, 5.479, 10.832], [8.681, 3.822, 6.02], [6.807, 9.943, 8.339], [9.787, 9.953, 9.547], [4.267, 9.405, 11.048], [4.597, 8.189, 5.8], [6.177, 4.528, 7.738], [0.676, 4.201, 8.364], [4.145, 2.646, 9.896], [8.748, 3.639, 7.64], [8.982, 10.395, 5.132], [8.398, 6.3, 14.831], [7.073, 6.02, 9.884], [1.889, 9.407, 6.701], [8.011, 6.479, 7.624], [9.745, 2.174, 9.551], [7.65, 0.749, 8.833], [2.16, 4.269, 9.001], [4.516, 2.015, 8.404], [10.216, 0.322, 12.76], [9.978, 0.842, 7.348], [9.97, 1.032, 5.733], [5.452, 10.163, 7.449], [8.366, 7.775, 5.309], [2.519, 2.931, 9.877], [2.732, 6.909, 7.006], [0.666, 8.792, 11.35], [0.962, 0.732, 5.125], [10.756, 6.143, 13.422], [4.54, 1.542, 10.995], [1.091, 9.97, 12.42], [9.45, 2.54, 5.373], [2.49, 1.681, 6.863], [6.544, 8.458, 12.134], [7.912, 9.303, 5.65], [5.521, 8.378, 10.881], [6.403, 8.978, 9.591], [9.066, 6.73, 6.364], [8.573, 6.077, 10.524], [4.341, 6.862, 6.66], [4.889, 5.607, 5.756], [3.836, 0.281, 11.774], [9.337, 5.275, 5.682], [9.734, 3.677, 8.92], [4.459, 0.3, 13.297], [0.046, 7.358, 6.694], [2.609, 5.558, 9.886], [9.29, 4.701, 10.073], [7.828, 9.237, 7.284], [9.985, 7.985, 21.836], [1.952, 4.511, 19.483], [6.049, 4.782, 15.784], [0.598, -0.765, 21.557], [7.317, 6.234, 22.927], [6.166, 0.984, 23.366], [4.726, 0.983, 21.847], [3.357, 7.976, 23.309], [9.69, 8.016, 19.695], [0.913, 4.485, 23.372], [4.48, 2.764, 17.835], [6.166, 4.488, 23.366], [1.62, -0.796, 17.803], [8.51, 3.107, 14.551], [7.318, 2.735, 22.932], [3.356, 4.479, 23.32], [1.667, 6.173, 17.582], [0.599, 2.733, 21.56], [9.983, 0.985, 21.839], [3.087, 6.223, 19.209], [3.32, -0.767, 21.361], [5.846, 2.733, 21.55], [3.357, 0.975, 23.325], [4.349, -0.768, 17.669], [9.984, 4.485, 21.835], [4.469, 7.984, 19.665], [0.914, 0.982, 23.376], [6.944, 6.24, 17.792], [9.701, 0.942, 19.61], [6.963, -0.778, 17.496], [11.018, 8.098, 15.97], [5.636, 0.993, 17.894], [0.496, 4.45, 18.008], [4.661, 3.143, 13.546], [0.459, 7.924, 18.037], [5.847, 6.231, 21.541], [4.729, 4.481, 21.846], [3.323, 6.221, 21.361], [8.605, 0.988, 23.304], [8.298, 6.251, 19.282], [1.778, 9.276, 13.66], [4.467, 4.537, 19.694], [2.066, 6.23, 22.946], [2.064, 2.73, 22.952], [8.574, 2.735, 21.347], [1.954, 7.917, 19.465], [5.698, 4.503, 18.025], [8.573, -0.761, 21.347], [7.314, -0.765, 22.93], [9.713, 4.45, 19.651], [3.076, -0.782, 19.282], [8.605, 7.985, 23.297], [3.06, 2.746, 19.261], [1.666, 2.759, 17.723], [8.3, -0.734, 19.207], [3.321, 2.722, 21.368], [0.915, 7.982, 23.373], [4.73, 7.981, 21.838], [7.642, -0.158, 14.297], [2.066, -0.769, 22.948], [1.956, 0.994, 19.458], [0.602, 6.235, 21.552], [8.315, 2.721, 19.19], [6.166, 7.985, 23.36], [8.606, 4.488, 23.299], [4.452, 6.237, 17.67], [8.576, 6.232, 21.344], [7.167, 8.063, 19.447], [7.177, 4.429, 19.469], [5.844, -0.765, 21.545], [0.54, 1.029, 17.938], [5.728, 7.992, 17.982], [2.227, 0.438, 11.702], [6.186, 7.885, 15.885], [8.303, 9.77, 12.482], [10.756, 2.545, 14.723], [4.481, 0.934, 19.649], [4.782, 6.891, 10.778], [9.523, -0.919, 17.583], [6.995, 2.85, 17.475], [8.235, 4.453, 15.961], [1.476, 6.262, 15.261], [9.641, 2.708, 17.647], [8.334, 8.711, 15.82], [5.831, 1.605, 14.099], [5.157, 1.062, 15.821], [3.427, 7.6, 15.365], [9.091, 8.288, 13.566], [7.146, 1.016, 19.308], [2.346, -0.905, 15.673], [0.19, 4.44, 15.881], [0.89, 0.873, 15.882], [5.067, 6.52, 14.842], [9.618, 6.256, 17.753]]}, "notes_on_the_results": {"known_limit": "Where our DFT code holds a lanthanide's 4f shell in the core, it uses pslibrary's PAW files with an added f projector. That projector was set by agreement with VASP, so a repeat in VASP isn't wholly independent. "}, "run_times": ["melt and quench of 2 cells with the learned potential PET-MAD, 64 runs (166 atoms): 2,064 to 7,037 s each on 4 vCPUs (AMD EPYC, Intel Xeon).", "r²SCAN relaxation in our DFT code, 128 runs (166 atoms): 518 to 2,985 s each on 16 vCPUs (AMD EPYC, Intel Xeon).", "HSE06 single point in our DFT code, 4 runs (166 atoms): 875 to 1,582 s each on 16 vCPUs (AMD EPYC, Intel Xeon)."]}